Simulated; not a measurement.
{"formula": "Cs4SnBr6", "space_group": "R-3c", "property": "phonon spectrum", "method": {"name": "harmonic phonons by finite displacements in r²SCAN+rVV10", "program": "The DFT code for the forces and phonopy 4.13 for the interpolation, with our own scripts for the force constants and sums", "known_error": "In our tests of r²SCAN on insulators without moments, the highest optical frequency at Γ, without any longitudinal shift, was typically 1.3% from the measured one (91 crystals) and the entropy at 298 K 1.2% (62), with nine in ten within about 6 and 4%, but one soft polar mode was 30% too low."}, "notes": ["The force constants are from frozen waves at 4 distinct wavevectors, on a superlattice that is at least 19 Å across.", "The LO–TO splitting is from Born charges and ε∞ found by perturbation theory with r²SCAN.", "The optical frequencies at Γ are without the shift of the longitudinal modes.", "The sums over the modes are given whether or not the crystal survives to each temperature, and leave out anharmonicity and thermal expansion.", "An instability between the calculated wavevectors could be missed, as could a weak one to a uniform strain.", "The Debye temperature is that of a Debye spectrum with the same mean frequency, and can lie far from the usual one, which rests on the sound waves.", "The dispersion's lines are in the reciprocal axes of the conventional cell, and run from Γ up to the wave that doubles the primitive cell. A point with * is interpolated, which is least sure for the lowest branches, and can make a real mode imaginary. At ζ = 0 the longitudinal modes have their shift for that direction.", "Wavevectors q are in the reciprocal axes of the conventional cell.", "The values leave out spin–orbit coupling.", "The remaining notes are on the crystal's structure and ground state.", "The gap of a halide in r²SCAN+rVV10 is typically 25 to 35% too narrow, by our tests."], "values": {"has_imaginary_modes": false, "highest_frequency_cm-1": 140, "optical_frequencies_at_gamma_cm-1": [19, 19, 32, 32, 32, 36, 36, 39, 40, 40, 40, 41, 45, 45, 45, 46, 47, 51, 51, 51, 51, 54, 54, 59, 60, 60, 60, 64, 64, 66, 68, 68, 70, 73, 76, 76, 76, 76, 77, 77, 77, 80, 80, 87, 87, 87, 89, 89, 90, 95, 99, 99, 100, 100, 101, 104, 107, 107, 109, 115, 115, 121, 123], "highest_longitudinal_frequency_at_gamma_cm-1": 140, "frequencies_at_zone_boundary_cm-1": {"q = (1/2, 0, 1/2)": [19, 19, 21, 21, 32, 32, 36, 36, 36, 36, 40, 40, 41, 41, 42, 42, 45, 45, 47, 47, 49, 49, 52, 52, 54, 54, 57, 57, 58, 58, 62, 62, 66, 66, 72, 72, 72, 72, 74, 74, 77, 77, 81, 81, 83, 83, 85, 85, 88, 88, 88, 88, 98, 98, 99, 99, 103, 103, 108, 108, 110, 110, 122, 122, 131, 131], "q = (0, 1/2, 1)": [21, 21, 24, 26, 30, 30, 34, 34, 35, 38, 39, 41, 42, 43, 45, 45, 46, 47, 48, 48, 49, 50, 51, 53, 54, 54, 55, 55, 60, 61, 61, 62, 65, 67, 68, 70, 72, 72, 74, 75, 75, 77, 77, 82, 83, 84, 84, 85, 86, 87, 89, 92, 95, 96, 99, 101, 101, 104, 108, 108, 110, 115, 122, 123, 132, 134], "q = (0, 0, 3/2)": [25, 25, 25, 25, 33, 33, 33, 33, 34, 34, 37, 37, 44, 44, 44, 44, 48, 48, 48, 48, 48, 48, 55, 55, 55, 55, 56, 56, 59, 59, 67, 67, 67, 67, 69, 69, 74, 74, 74, 74, 74, 74, 79, 79, 79, 79, 82, 82, 88, 88, 88, 88, 97, 97, 97, 97, 99, 99, 122, 122, 122, 122, 122, 122, 123, 123]}, "dispersion_cm-1": {"(ζ, 0, 0)": {"ζ = 0": [0, 0, 0, 19, 19, 31, 32, 35, 36, 38, 39, 40, 40, 40, 41, 45, 45, 45, 46, 47, 51, 51, 51, 51, 54, 58, 59, 60, 60, 60, 64, 65, 66, 68, 68, 70, 73, 76, 76, 76, 77, 77, 77, 80, 80, 82, 87, 87, 87, 89, 89, 90, 95, 99, 100, 100, 101, 104, 107, 107, 109, 112, 115, 121, 123, 139], "ζ = 3/4*": [23, 23, 25, 27, 28, 32, 32, 34, 36, 37, 40, 40, 41, 44, 45, 45, 45, 47, 48, 48, 49, 50, 51, 52, 53, 54, 55, 55, 58, 62, 63, 64, 67, 67, 70, 71, 71, 73, 73, 74, 76, 76, 79, 79, 82, 84, 84, 84, 86, 88, 88, 92, 95, 96, 97, 98, 100, 103, 108, 113, 116, 117, 123, 123, 130, 131], "ζ = 3/2": [21, 21, 24, 26, 30, 30, 34, 34, 35, 38, 39, 41, 42, 43, 45, 45, 46, 47, 48, 48, 49, 50, 51, 53, 54, 54, 55, 55, 60, 61, 61, 62, 65, 67, 68, 70, 72, 72, 74, 75, 75, 77, 77, 82, 83, 84, 84, 85, 86, 87, 89, 92, 95, 96, 99, 101, 101, 104, 108, 108, 110, 115, 122, 123, 132, 134]}, "(ζ, ζ, 0)": {"ζ = 0": [0, 0, 0, 19, 19, 31, 32, 35, 36, 38, 39, 40, 40, 40, 41, 45, 45, 45, 46, 47, 51, 51, 51, 51, 54, 58, 59, 60, 60, 60, 64, 65, 66, 68, 68, 70, 73, 76, 76, 76, 77, 77, 77, 80, 80, 82, 87, 87, 87, 89, 89, 90, 95, 99, 100, 100, 101, 104, 107, 107, 109, 112, 115, 121, 123, 139], "ζ = 1/3*": [18, 20, 22, 28, 29, 29, 31, 34, 37, 38, 39, 41, 42, 42, 43, 43, 44, 47, 48, 48, 49, 50, 52, 52, 53, 54, 55, 57, 58, 61, 62, 64, 66, 67, 69, 71, 71, 73, 74, 75, 76, 77, 78, 82, 82, 84, 85, 85, 87, 87, 89, 92, 94, 97, 99, 101, 102, 104, 106, 107, 111, 114, 122, 123, 128, 135], "ζ = 1/2": [21, 21, 24, 26, 30, 30, 34, 34, 35, 38, 39, 41, 42, 43, 45, 45, 46, 47, 48, 48, 49, 50, 51, 53, 54, 54, 55, 55, 60, 61, 61, 62, 65, 67, 68, 70, 72, 72, 74, 75, 75, 77, 77, 82, 83, 84, 84, 85, 86, 87, 89, 92, 95, 96, 99, 101, 101, 104, 108, 108, 110, 115, 122, 123, 132, 134]}, "(0, 0, ζ)": {"ζ = 0": [0, 0, 0, 19, 19, 32, 32, 36, 36, 39, 40, 40, 40, 41, 41, 45, 45, 45, 47, 49, 51, 51, 51, 51, 54, 54, 59, 60, 60, 62, 64, 64, 66, 68, 68, 70, 73, 76, 76, 76, 76, 77, 77, 77, 80, 80, 87, 87, 87, 89, 89, 90, 99, 99, 100, 100, 101, 103, 107, 107, 109, 115, 115, 121, 123, 140], "ζ = 3/4*": [20, 20, 25, 25, 30, 32, 32, 33, 39, 41, 41, 42, 42, 42, 45, 45, 46, 46, 46, 48, 50, 50, 51, 52, 53, 53, 56, 56, 57, 61, 66, 66, 67, 68, 69, 70, 70, 72, 72, 73, 76, 76, 80, 80, 83, 84, 84, 85, 85, 86, 86, 93, 95, 95, 96, 99, 99, 104, 111, 111, 111, 122, 123, 124, 124, 134], "ζ = 3/2": [25, 25, 25, 25, 33, 33, 33, 33, 34, 34, 37, 37, 44, 44, 44, 44, 48, 48, 48, 48, 48, 48, 55, 55, 55, 55, 56, 56, 59, 59, 67, 67, 67, 67, 69, 69, 74, 74, 74, 74, 74, 74, 79, 79, 79, 79, 82, 82, 88, 88, 88, 88, 97, 97, 97, 97, 99, 99, 122, 122, 122, 122, 122, 122, 123, 123]}}, "density_of_states": {"bin_width_cm-1": 10, "percent_of_modes": [0, 2, 5, 10, 15, 12, 9, 12, 12, 7, 6, 4, 4, 2, 0]}, "mean_frequency_cm-1": 68, "mean_frequency_by_element_cm-1": {"Cs": 54, "Sn": 88, "Br": 74}, "debye_temperature_of_the_mean_frequency_K": 131, "widest_gap_cm-1": 0, "zero_point_energy_meV_per_atom": 12.7, "vibrational_free_energy_meV_per_atom": {"50 K": 10, "100 K": -2, "200 K": -41, "298 K": -93, "600 K": -296, "1000 K": -626}, "vibrational_entropy_J_per_K_mol_atoms": {"50 K": 14.7, "100 K": 29.1, "200 K": 45.5, "298 K": 55.3, "600 K": 72.7, "1000 K": 85.4}, "isochoric_heat_capacity_J_per_K_mol_atoms": {"50 K": 18.0, "100 K": 22.8, "200 K": 24.4, "298 K": 24.7, "600 K": 24.9, "1000 K": 24.9}, "isochoric_specific_heat_at_298_K_J_per_g_K": 0.24, "mean_on_site_force_constant_N_per_m": {"Cs": 27, "Sn": 62, "Br": 30}, "rms_displacement_along_one_axis_at_298_K_Å": {"Cs": 0.185, "Sn": 0.145, "Br": 0.181}, "rms_displacement_along_one_axis_at_0_K_Å": {"Cs": 0.053, "Sn": 0.046, "Br": 0.059}, "rms_displacement_by_axis_at_298_K_Å": {"Cs": {"c": 0.174, "perpendicular to c": 0.19}, "Sn": {"c": 0.139, "perpendicular to c": 0.148}, "Br": {"c": 0.178, "perpendicular to c": 0.183}}}, "structure": {"cell": {"a": 13.548, "c": 17.217}, "sites": [["Cs", "6a", 0, 0, 0.25], ["Cs", "18e", 0.3761, 0, 0.25], ["Sn", "6b", 0, 0, 0], ["Br", "36f", 0.0288, 0.193, 0.3992]], "relaxed_in": "r²SCAN+rVV10", "starting_structure": "a calculated one from the Materials Cloud three-dimensional crystals database, as copied in the data set Massive Atomic Diversity"}, "ground_state": {"method": "r²SCAN+rVV10", "program": "dft", "energy_above_hull_meV_per_atom": 0, "magnetic_order": "none"}, "notes_on_the_results": {"notes": ["The zone's boundary is listed only where a wave doubles the cell. The softest mode there has 57% of its kinetic energy on Cs and 36% on Br. Cs moves furthest.", "The spectrum has no gap wider than 6 cm⁻¹."]}, "run_times": {"this_property": ["r²SCAN+rVV10 single point (22 atoms, 16 k-points): 15 s on 4 vCPUs (AMD EPYC).", "r²SCAN+rVV10 single point, 56 runs: from 11 s (22 atoms, 16 k-points) to 53 s (44 atoms, 8 k-points) on 16 vCPUs, summing to 19 min.", "r²SCAN DFPT permittivity and Born charges with their ground state (22 atoms, 3×3×3 k-mesh, further k-points of its own for the field's response): 28 s on 16 vCPUs (AMD EPYC).", "phonopy, phonon spectrum and thermal properties from given force constants (22 atoms): 4 s on 4 vCPUs (AMD EPYC).", "phonopy, phonon density of states from given force constants (22 atoms): 2 s on 4 vCPUs (AMD EPYC).", "phonopy, phonon dispersion from given force constants (22 atoms): 3 s on 4 vCPUs (AMD EPYC).", "Together these used 5.3 vCPU-hours."]}}